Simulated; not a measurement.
{"formula": "LiTl2MnBr5", "space_group": "Cmc2_1", "property": "band gap", "method": {"name": "HSE06, without phonons or spin–orbit coupling, but for the values that name the coupling", "program": "dft", "known_error": "In our tests on 44 magnetic insulators of 3d metals, HSE06 missed the measured gap, mostly an edge of absorption, by 0.7 eV on average, and was usually too wide."}, "notes": ["HSE06's band edges were sought on its k-mesh, at points where the ground state's bands lie at or near their edges, and where its own levels pointed to a narrower gap. So a place that symmetry doesn't fix is usually taken from those bands, and is only rough.", "Excitations within a partly filled d shell can absorb light far below this gap.", "That is with the moments along c, and is only an estimate, since a magnet's band edges may be other states in the two methods.", "Coordinates of k are in the reciprocal axes of the conventional cell.", "The remaining notes are on the crystal's structure and ground state.", "r²SCAN+U+rVV10 can choose the wrong magnetic order, or give one to a crystal that really has none."], "caution": "The crystal's structure or ground state is in some doubt; see the notes after the results.", "structure": {"cell": {"a": 4.107, "b": 18.756, "c": 13.547}, "sites": [["Li", "4a", 0, 0.0597, 0], ["Tl", "4a", 0, 0.3692, 0.1355], ["Tl", "4a", 0, 0.3934, 0.7633], ["Mn", "4a", 0, 0.292, 0.425], ["Br", "4a", 0, -0.0024, 0.1581], ["Br", "4a", 0, 0.1519, 0.4448], ["Br", "4a", 0, 0.1913, 0.0613], ["Br", "4a", 0, 0.2175, 0.7928], ["Br", "4a", 0, 0.4362, 0.3971]], "relaxed_in": "r²SCAN+U+rVV10 (U = 1.7 eV on Mn)", "starting_structure": "a calculated one from the Alexandria database"}, "values": {"band_gap_eV": 3.32, "gap_type": "indirect", "valence_top_at": "zone-boundary point k = (0, 1, 0)", "conduction_bottom_at": "near k = (0.48, 0.03, 0)", "least_direct_gap_eV": 3.72, "least_direct_gap_at": "zone-boundary point k = (0, 1, 0)", "band_gap_with_spin_orbit_eV": 2.97, "sizes_of_the_largest_moments_within_atomic_spheres_μB": {"Mn": 4.55}}, "ground_state": {"method": "r²SCAN+U+rVV10", "program": "dft", "energy_above_hull_meV_per_atom": 22, "band_gap_eV": 2.92, "band_gap_with_spin_orbit_eV": 2.57, "magnetic_order": "antiferromagnetic", "kind_of_order_is_decided_in_this_method": false}, "notes_on_the_results": {"notes": ["The gap with spin–orbit coupling is HSE06's, less the 0.35 eV that the coupling takes from the gap in r²SCAN+U+rVV10 on this structure.", "The remaining notes are on the crystal's structure and ground state.", "The magnetic order is undecided, since the lowest states are too close to rank with confidence."]}, "run_times": {"this_property": ["HSE06 single point with band energies (18 atoms, 20 k-points, bands at 6 k-points, spin-polarised): 2.0 min on 16 vCPUs (Intel Xeon).", "PBEsol+U single point (18 atoms, 10 k-points, spin-polarised): 25 s on 4 vCPUs (Intel Xeon).", "HSE06 single point (18 atoms, 20 k-points, spin-polarised): 52 s on 16 vCPUs (Intel Xeon).", "Together these used 48 vCPU-minutes."]}}